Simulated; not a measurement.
{"formula": "As2O5", "space_group": "P2_12_12_1", "property": "relaxed structure and ground state", "method": {"name": "optB86b-vdW", "program": "VASP 6.6.1", "in_general": "The crystal is relaxed with density functional theory in VASP, a plane-wave PAW code, using optB86b-vdW, a nonlocal van der Waals functional, with spin. DFT starts from a learned potential's guess (PET-MAD or PET-OMat) where that lies near the starting structure, and from the starting structure too where the guess goes far. A few collinear magnetic orders are tried wherever a moment survives, and the relaxation keeps the starting symmetry unless such an order lowers it. All this is at 0 K, for perfectly ordered crystals, without zero-point energy, spin–orbit coupling or a Hubbard U. VASP gives the energies, forces and stresses, and our own optimiser moves the atoms and the cell, with the stress corrected for the finite cutoff."}, "values": {"volume_Å3_per_atom": 12.39, "density_g_per_cm3": 4.4, "formation_energy_eV_per_atom": -1.184, "band_gap_eV": 1.84, "least_direct_gap_eV": 1.85, "magnetic_order": "none"}, "structure": {"cell": {"a": 4.68, "b": 8.47, "c": 8.753}, "sites": [["As", "4a", 0.1121, 0.0312, 0.2836], ["As", "4a", 0.1208, 0.6531, 0.9019], ["O", "4a", 0.0512, 0.0022, 0.4755], ["O", "4a", 0.0848, 0.3216, 0.5356], ["O", "4a", 0.1515, 0.1164, 0.7521], ["O", "4a", 0.1881, 0.5243, 0.3261], ["O", "4a", 0.2142, 0.2228, 0.2489]], "relaxed_in": "optB86b-vdW", "starting_structure": "a measured one from the Crystallography Open Database", "before_relaxation": {"space_group": "P2_12_12_1", "cell": {"a": 4.626, "b": 8.45, "c": 8.646}, "sites": [["As", "4a", 0.116, 0.0326, 0.2836], ["As", "4a", 0.1216, 0.6525, 0.9015], ["O", "4a", 0.05, 0.0061, 0.4743], ["O", "4a", 0.0951, 0.3166, 0.5403], ["O", "4a", 0.1329, 0.1061, 0.7547], ["O", "4a", 0.1683, 0.5155, 0.3324], ["O", "4a", 0.2112, 0.2257, 0.251]]}}, "measured": ["Measured at an unlisted temperature: a = 4.626 Å, b = 8.450 Å and c = 8.646 Å (Jansen, Angewandte Chemie, 1977; COD 9012846). The relaxed volume is 2.7% larger. In the measured cell, the relaxed fractional coordinates put every atom within 0.13 Å of its measured place."], "notes_on_the_results": {"notes": ["Relaxed As₂O₅: space group P2_12_12_1, 28 atoms in the primitive cell, 12.39 Å³ per atom, 4.40 g/cm³", "Neighbours: As1 has 4 O (1 at 1.69, 1 at 1.70 and 2 at 1.72 Å) [AsO₄ tetrahedron, angles 99 to 119°]. As2 has 6 O at 1.81 to 1.88 Å [AsO₆ octahedron, angles 82 to 98°]. O1, O2, O3, O4 and O5 have 2 As at 1.69 to 1.88 Å (121 to 134° apart).", "Formation energy: −1.184 eV per atom, from grey As (space group R-3m) and O₂ molecules.", "Magnetism: no moments survive from a start with parallel spins.", "Band gap (optB86b-vdW): 1.84 eV, indirect, from a point near k = (0, 0.32, 0.2) to Γ. At their nearest, the two edges' k-points lie 0.28 Å⁻¹ apart. The least direct gap is 1.85 eV, at Γ. Here k is in the reciprocal axes of the conventional cell."]}, "run_times": {"this_calculation": ["VASP, optB86b-vdW single point, 2 runs (28 atoms): 1.7 min (16 k-points, spin-polarised, light settings) and 2.2 min (60 k-points) on 32 vCPUs (AMD EPYC).", "The learned potential PET-OMat, finite-difference Hessian to precondition DFT's relaxation (28 atoms): 12 s on 4 vCPUs (AMD EPYC).", "VASP, optB86b-vdW relaxation (28 atoms, 16 k-points, 4 steps): 4.7 min on 32 vCPUs (AMD EPYC).", "VASP, optB86b-vdW single point with band energies (28 atoms, 24 k-points, bands at 70 k-points): 7.5 min on 32 vCPUs (AMD EPYC).", "Together these used 8.6 vCPU-hours."]}}